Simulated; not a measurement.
{"subject": "Ge with P on 3.12% of the Ge sites (1.4×10²¹ cm⁻³)", "series": ["Dopants on 3.12% of the Ge sites of Ge (1.4×10²¹ cm⁻³)", "P in Ge"], "host": {"name": "Ge", "space_group": "Fd-3m", "conventional_vectors_ang": {"a": [5.676, 0.0, 0.0], "b": [0.0, 5.676, 0.0], "c": [0.0, 0.0, 5.676]}, "about": "Its lattice was relaxed beforehand in our DFT code, with r²SCAN. Its conduction edge is taken at L, whose valleys hold nearly all of its electrons, though at this lattice most of these methods put the valley at Γ a little lower.", "conduction_edge_at": "L", "valence_edge_at": "Γ"}, "cell": {"about": "One neutral dopant in a periodic cell with the undoped lattice, so the dopants form an ordered array, all of them substitutional, with no pairs, clusters or compensating defects. It doesn't show whether so much can be dissolved, or how much of it would be active in a real sample. In particular, one neutral dopant can't form a negative DX centre by taking another's electron.", "formula": "Ge31P", "nearest_dopants_apart_ang": 9.8, "vectors_ang": [[-5.676, 5.676, 5.676], [5.676, -5.676, 5.676], [5.676, 5.676, -5.676]]}, "structure": {"method": "r²SCAN in VASP 6.6.1 (our patched build), on a k-mesh of 3×3×3, through Γ, with our own optimiser. PBEsol first relaxed 6 starts with no symmetry in a cell of 64 atoms: the dopant on its site, with its neighbours moved out or in, with a bond broken in either of two ways, and shaken. r²SCAN then relaxed the lowest few there, each with the symmetry that it nearly had, and the best once more with no symmetry and a bond stretched. The lowest, and up to three others that might be lower at this concentration, were then relaxed in this cell. A form with less symmetry is taken only if it's lower by about 0.03 eV. In r²SCAN, a dopant whose valence differs from the replaced atom's began with a moment, and unless one is given lost it, or was lower without it. A hybrid's own relaxation, which wasn't run, might trap a carrier that this leaves free.", "site": "Ge site, beside 4 Ge", "point_group": "-43m", "keeps_the_site's_symmetry": true, "dopant's_move_ang": 0.0, "bonds_ang": ["Ge 2.429", "Ge 2.429", "Ge 2.429", "Ge 2.429"], "the_replaced_atom's_bonds_ang": ["Ge 2.458", "Ge 2.458", "Ge 2.458", "Ge 2.458"], "atoms_near_the_dopant_ang": ["P 0.000 0.000 0.000", "Ge -1.402 1.402 1.402", "Ge -1.402 -1.402 -1.402", "Ge 1.402 -1.402 1.402", "Ge 1.402 1.402 -1.402", "Ge -0.018 -2.831 2.831", "Ge -0.018 2.831 -2.831", "Ge -2.831 -0.018 2.831", "Ge 2.831 2.831 0.018", "Ge 2.831 0.018 2.831", "Ge -2.831 2.831 -0.018", "Ge 0.018 2.831 2.831", "Ge 0.018 -2.831 -2.831", "Ge 2.831 -0.018 -2.831", "Ge 2.831 -2.831 -0.018", "Ge -2.831 0.018 -2.831", "Ge -2.831 -2.831 0.018"]}, "lattice_strain": {"method": "r²SCAN in VASP 6.6.1 (our patched build): the doped cell's stress, less the undoped cell's and corrected for the plane waves' cutoff and the forces left on its atoms, over the host's stiffness. This is the strain that would free the cell, to first order, averaged over the dopant's orientations. It includes the free carriers' own effect. The bands below are at the undoped lattice, and the gap's further change is the undoped host's under this strain, in r²SCAN.", "known_error": "Against measured lattices, for 17 dopants in Si, Ge, diamond, GaAs, GaSb and two oxides, the median error in the strain over the dopants' density was 0.25 Å³, or 9%, with every sign right, which passed our check. In those oxides, Nb's in SrTiO₃ was 1% too large, and Sn's in In₂O₃ 37% too small. It has no layered host. ", "mean_linear_strain_percent": 0.069, "linear_strain_over_the_dopants'_density_ang3": 0.5, "gap's_further_change_eV": -0.007}, "bands": {"method": "Each method is a self-consistent run in VASP 6.6.1 (our patched build) on the structure above, with a Gaussian smearing of 0.08 eV and no spin–orbit coupling. Our own script unfolds its orbitals by projecting them on the host's Bloch states. A doped cell's band edge is where most of the weight of the host's edge state has gone, so the dopant's own states may lie in the gap beyond it. Where the dopant splits degenerate states, an edge or valley is the mean of those that fold onto one k-point of the cell. Changes are from the same cell with no dopant, and an edge's own shift is against the mean potential at the cores of the host's atoms beyond the dopant's neighbours. A share on an atom is that of the weight within all the atoms' spheres. Carriers count as free where over half of their orbital (or 35%, if that gives a whole number of them) lies on the host's few states nearest the edge, or nearly all on its nearest dozen, and the edge itself holds some. Two filled orbitals that share one such state evenly count as one. The plane waves reach 330 eV, with the PAW files Ge_GW and P_GW. The undoped host's Fermi surface for that many carriers comes from fine k-meshes of its primitive cell, in the same method, at 0 K, and gives the rigid bands' values. The unfolded band's shift and slope at 4 pairs of k-points then give the values with the dopant, and those with the same carriers in a uniform background in its place. Those points lie away from the array's Bragg planes, on HSE06's surface for the nearest of 0.5, 1, 2 or 3 carriers in the cell. An ordered array also slows an orbital just by mixing in the host's states that it folds nearby, as a random alloy wouldn't. So the slope is divided by that which the same mixture of up to 14 of the nearest would have in the rigid bands. The Fermi level and the edges keep the array's repulsion between those states, except among nearly level ones, whose mean is taken. The optical mass is ne²/ε₀ωp², with ωp unscreened, so a measured plasma edge lies lower by about √ε∞. It has no enhancement by phonons. None of these functionals has the carriers' dynamical screening, which narrows a real doped crystal's gap, and only the hybrid has part of their exchange. The absorption edge is the lowest vertical transition that the carriers don't block, whether or not it's allowed, with no excitons or band tails. The band that holds no carriers is taken to shift as its edge does. The array folds host states near the conduction edge onto each other, and the dopant's self-consistent potential mixes them. The scattering potential is the root-mean-square matrix element between those that first become nearly level, about 0.03 eV from the edge and 1.11 Å⁻¹ apart, times the cell's volume. Where a second band is nearly level at the same wavevector, the mean includes the element with it too, which may be zero by symmetry. In the Born approximation the rate of scattering between them goes as its square. It isn't a mobility, and says nothing of scattering between other states. It's left out where the dopant mixes them strongly with further levels.", "known_error": "The masses missed our check against measured plasma energies: for 10 pairs of host and dopant, HSE06's median error was 32%, and the meta-GGAs' 19 to 34%. In HSE06, Mo in In₂O₃ got no mass, and counts as a miss. P in Ge was within 1%, Sn in In₂O₃ about 10% too light, C in GaAs 45% too heavy, and Nb in SrTiO₃ 65% too light. Two labs' masses for Al in ZnO themselves differ by a factor of 1.8. The rise of the absorption edge, or of the Fermi level over the valence edge, missed our check: for 10 donors in oxides and GaN, HSE06's was always above the measured one, by a median of 0.24 eV, or 82%, and the meta-GGAs' by 0.23 to 0.29 eV. It had the right order in 39 of the 41 pairs of one lab's samples that differ by over 0.05 eV. The gap's narrowing by carriers missed our check: for Si in β-Ga₂O₃ and Zn in GaAs, HSE06 gave only about 12% of that inferred from measurements, and the meta-GGAs about 5%. In our tests on F in ZnO and Al in Si, a cutoff of 620 eV with finer grids moved the meta-GGAs' change of gap, Fermi level and mass by at most 1%. For Al in 54 atoms of Si, a finer k-mesh moved HSE06's by 3%, 1% and under 1%. The array's shape matters. For 147 dopants in two shapes of cell, scaled to one concentration, r²SCAN's change of gap differed by a median of 0.012 eV (28% of it), and for one in ten by over 0.04 eV, or more than its own size. Between two shapes of cell, for 120 donors and acceptors in r²SCAN, the dopant's effect on the Fermi level differed by a median of 0.006 eV (2% of its depth), and for one in ten by over 0.04 eV (9%). Its effect on the mass differed by under 4% of the mass for nine in ten. ", "HSE06, a screened hybrid": {"k_mesh": "2×2×2, shifted off Γ", "spin": "It was run without spin.", "outcome": "Each dopant gives 1 free electron to the host's conduction band, or 1.4×10²¹ cm⁻³.", "undoped_gap_eV": 0.733, "gap_change_eV": -0.048, "conduction_edge": {"shift_eV": -0.16, "weight_kept_percent": 96, "on_the_dopant_percent": 4.1, "split_between": [{"shift_eV": -0.372, "weight_percent": 23}, {"shift_eV": -0.092, "weight_percent": 73}]}, "valence_edge": {"shift_eV": -0.112, "weight_kept_percent": 97, "on_the_dopant_percent": 2.4}, "next_valleys": [{"band": "conduction", "at": "Γ", "from_the_edge_when_undoped_eV": -0.047, "change_eV": -0.125}, {"band": "conduction", "at": "0.81 of the way from Γ to X", "from_the_edge_when_undoped_eV": 0.323, "change_eV": 0.034}], "free_electrons": {"with_the_dopant": {"fermi_level_above_the_conduction_edge_eV": 0.518, "fermi_level_above_the_valence_edge_eV": 1.203, "absorption_edge's_rise_eV": 0.527, "optical_mass_in_electron_masses": 0.204, "unscreened_plasma_energy_eV": 3.04}, "undoped_in_a_uniform_background": {"gap_change_eV": -0.025, "fermi_level_above_the_conduction_edge_eV": 0.501, "absorption_edge's_rise_eV": 0.533, "optical_mass_in_electron_masses": 0.199, "unscreened_plasma_energy_eV": 3.08}, "undoped_with_rigid_bands": {"fermi_level_above_the_conduction_edge_eV": 0.52, "absorption_edge's_rise_eV": 0.576, "optical_mass_in_electron_masses": 0.201, "unscreened_plasma_energy_eV": 3.06, "states_at_the_fermi_level_per_eV_cm3": 7.2e+21}}, "band_at_the_fermi_surface": {"slope_over_the_undoped_band's": 0.99, "at_each_pair_of_k_points": [0.99, 0.98, 0.99, 0.99], "with_only_the_seven_nearest_put_down_to_the_array": 0.96, "with_the_array's_own_slowing": 0.9, "weight_kept_percent": 89, "on_the_dopant_percent": 7.4, "mostly_in_its_shell": "s", "on_the_replaced_atom_when_undoped_percent": 3.1}, "scattering_potential_for_electrons_eV_ang3": 51.0, "notes": ["The dopant's effect on the Fermi level's depth is uncertain, as another method's note shows.", "In this method the undoped conduction band has another state 0.03 eV further into the gap than the edge that is followed, and so a narrower gap than is given."]}, "r²SCAN, a meta-GGA": {"k_mesh": "6×6×6, shifted off Γ", "spin": "It was run without spin.", "outcome": "Each dopant gives 1 free electron to the host's conduction band, or 1.4×10²¹ cm⁻³.", "undoped_gap_eV": 0.448, "gap_change_eV": -0.034, "conduction_edge": {"shift_eV": -0.161, "weight_kept_percent": 96, "on_the_dopant_percent": 4.3, "split_between": [{"shift_eV": -0.355, "weight_percent": 23}, {"shift_eV": -0.099, "weight_percent": 72}]}, "valence_edge": {"shift_eV": -0.127, "weight_kept_percent": 97, "on_the_dopant_percent": 2.4}, "next_valleys": [{"band": "conduction", "at": "Γ", "from_the_edge_when_undoped_eV": -0.062, "change_eV": -0.102}, {"band": "conduction", "at": "0.81 of the way from Γ to X", "from_the_edge_when_undoped_eV": 0.346, "change_eV": 0.03}], "free_electrons": {"with_the_dopant": {"fermi_level_above_the_conduction_edge_eV": 0.527, "fermi_level_above_the_valence_edge_eV": 0.941, "absorption_edge's_rise_eV": 0.575, "optical_mass_in_electron_masses": 0.206, "unscreened_plasma_energy_eV": 3.03}, "undoped_in_a_uniform_background": {"gap_change_eV": -0.012, "fermi_level_above_the_conduction_edge_eV": 0.523, "absorption_edge's_rise_eV": 0.593, "optical_mass_in_electron_masses": 0.2, "unscreened_plasma_energy_eV": 3.07}, "undoped_with_rigid_bands": {"fermi_level_above_the_conduction_edge_eV": 0.53, "absorption_edge's_rise_eV": 0.612, "optical_mass_in_electron_masses": 0.201, "unscreened_plasma_energy_eV": 3.06, "states_at_the_fermi_level_per_eV_cm3": 7.2e+21}, "rigid_bands'_change_with_spin_orbit_coupling": {"fermi_level's_depth_eV": 0.0, "optical_mass_percent": 0}}, "band_at_the_fermi_surface": {"slope_over_the_undoped_band's": 0.98, "at_each_pair_of_k_points": [0.98, 0.98, 0.98, 0.98], "with_only_the_seven_nearest_put_down_to_the_array": 0.95, "with_the_array's_own_slowing": 0.9, "weight_kept_percent": 89, "on_the_dopant_percent": 7.7, "mostly_in_its_shell": "p", "on_the_replaced_atom_when_undoped_percent": 3.1}, "scattering_potential_for_electrons_eV_ang3": 47.0, "notes": ["The dopant's effect on the Fermi level's depth is uncertain. Against the uniform background it's +0.00 eV by the sampled k-points, but -0.03 eV by the two cells' own k-meshes, of a depth of 0.53 eV.", "In this method the undoped conduction band has another state 0.06 eV further into the gap than the edge that is followed, and so a narrower gap than is given."]}, "TASK, a meta-GGA made for band gaps": {"k_mesh": "6×6×6, shifted off Γ", "spin": "It was run without spin.", "outcome": "Each dopant gives 1 free electron to the host's conduction band, or 1.4×10²¹ cm⁻³.", "undoped_gap_eV": 0.785, "gap_change_eV": -0.047, "conduction_edge": {"shift_eV": -0.185, "weight_kept_percent": 95, "on_the_dopant_percent": 4.7, "split_between": [{"shift_eV": -0.365, "weight_percent": 24}, {"shift_eV": -0.125, "weight_percent": 71}]}, "valence_edge": {"shift_eV": -0.138, "weight_kept_percent": 97, "on_the_dopant_percent": 2.4}, "next_valleys": [{"band": "conduction", "at": "Γ", "from_the_edge_when_undoped_eV": -0.077, "change_eV": -0.084}, {"band": "conduction", "at": "0.81 of the way from Γ to X", "from_the_edge_when_undoped_eV": 0.439, "change_eV": 0.016}], "free_electrons": {"with_the_dopant": {"fermi_level_above_the_conduction_edge_eV": 0.549, "fermi_level_above_the_valence_edge_eV": 1.287, "absorption_edge's_rise_eV": 0.612, "optical_mass_in_electron_masses": 0.198, "unscreened_plasma_energy_eV": 3.09}, "undoped_in_a_uniform_background": {"gap_change_eV": -0.023, "fermi_level_above_the_conduction_edge_eV": 0.553, "absorption_edge's_rise_eV": 0.64, "optical_mass_in_electron_masses": 0.192, "unscreened_plasma_energy_eV": 3.13}, "undoped_with_rigid_bands": {"fermi_level_above_the_conduction_edge_eV": 0.564, "absorption_edge's_rise_eV": 0.675, "optical_mass_in_electron_masses": 0.193, "unscreened_plasma_energy_eV": 3.12, "states_at_the_fermi_level_per_eV_cm3": 6.5e+21}}, "band_at_the_fermi_surface": {"slope_over_the_undoped_band's": 0.98, "at_each_pair_of_k_points": [0.98, 0.98, 0.97, 0.97], "with_only_the_seven_nearest_put_down_to_the_array": 0.95, "with_the_array's_own_slowing": 0.89, "weight_kept_percent": 85, "on_the_dopant_percent": 8.9, "mostly_in_its_shell": "p", "on_the_replaced_atom_when_undoped_percent": 3.1}, "scattering_potential_for_electrons_eV_ang3": 44.0, "notes": ["The dopant's effect on the Fermi level's depth is uncertain. Against the uniform background it's -0.00 eV by the sampled k-points, but -0.06 eV by the two cells' own k-meshes, of a depth of 0.55 eV.", "In this method the undoped conduction band has another state 0.08 eV further into the gap than the edge that is followed, and so a narrower gap than is given."]}, "LAK, a meta-GGA made for gaps and bonding": {"k_mesh": "6×6×6, shifted off Γ", "spin": "It was run without spin.", "outcome": "Each dopant gives 1 free electron to the host's conduction band, or 1.4×10²¹ cm⁻³.", "undoped_gap_eV": 0.754, "gap_change_eV": -0.043, "conduction_edge": {"shift_eV": -0.17, "weight_kept_percent": 95, "on_the_dopant_percent": 4.5, "split_between": [{"shift_eV": -0.371, "weight_percent": 23}, {"shift_eV": -0.105, "weight_percent": 72}]}, "valence_edge": {"shift_eV": -0.127, "weight_kept_percent": 97, "on_the_dopant_percent": 2.3}, "next_valleys": [{"band": "conduction", "at": "Γ", "from_the_edge_when_undoped_eV": 0.032, "change_eV": -0.123}, {"band": "conduction", "at": "0.81 of the way from Γ to X", "from_the_edge_when_undoped_eV": 0.301, "change_eV": 0.036}], "free_electrons": {"with_the_dopant": {"fermi_level_above_the_conduction_edge_eV": 0.485, "fermi_level_above_the_valence_edge_eV": 1.196, "absorption_edge's_rise_eV": 0.429, "optical_mass_in_electron_masses": 0.219, "unscreened_plasma_energy_eV": 2.94}, "undoped_in_a_uniform_background": {"gap_change_eV": -0.013, "fermi_level_above_the_conduction_edge_eV": 0.483, "absorption_edge's_rise_eV": 0.457, "optical_mass_in_electron_masses": 0.213, "unscreened_plasma_energy_eV": 2.98}, "undoped_with_rigid_bands": {"fermi_level_above_the_conduction_edge_eV": 0.487, "absorption_edge's_rise_eV": 0.473, "optical_mass_in_electron_masses": 0.213, "unscreened_plasma_energy_eV": 2.97, "states_at_the_fermi_level_per_eV_cm3": 7.5e+21}}, "band_at_the_fermi_surface": {"slope_over_the_undoped_band's": 0.98, "at_each_pair_of_k_points": [0.98, 0.97, 0.98, 0.98], "with_only_the_seven_nearest_put_down_to_the_array": 0.95, "with_the_array's_own_slowing": 0.89, "weight_kept_percent": 87, "on_the_dopant_percent": 8.2, "mostly_in_its_shell": "p", "on_the_replaced_atom_when_undoped_percent": 3.1}, "scattering_potential_for_electrons_eV_ang3": 48.0, "notes": ["The dopant's effect on the Fermi level's depth is uncertain. Against the uniform background it's +0.00 eV by the sampled k-points, but -0.04 eV by the two cells' own k-meshes, of a depth of 0.49 eV."]}, "agreement": "The methods agree on the number of free carriers. At the undoped lattice the gap narrows in HSE06, r²SCAN, TASK and LAK. Against the rigid bands', the optical mass changes by no more than 8% in HSE06, r²SCAN, TASK and LAK."}, "run_times": ["PBEsol relaxation of a doped cell in VASP, 6 runs (64 atoms): 182 to 336 s each on 8 vCPUs (AMD EPYC, Intel Xeon).", "r²SCAN relaxation of a doped cell in VASP (64 atoms): 411 s on 16 vCPUs (AMD EPYC).", "r²SCAN relaxation of a doped cell in VASP (64 atoms): 1,300 s on 32 vCPUs (AMD EPYC).", "r²SCAN relaxation of a doped cell in VASP (32 atoms): 194 s on 8 vCPUs (AMD EPYC).", "r²SCAN bands of the doped cell in VASP (32 atoms): 264 s on 16 vCPUs (AMD EPYC).", "r²SCAN stress of the doped cell in VASP (32 atoms): 315 s on 8 vCPUs (Intel Xeon).", "r²SCAN stress of the undoped cell in VASP (32 atoms): 370 s on 8 vCPUs (AMD EPYC).", "r²SCAN bands of the undoped cell in VASP (32 atoms): 237 s on 16 vCPUs (AMD EPYC).", "r²SCAN bands of the undoped cell with carriers in a uniform background in VASP (32 atoms): 224 s on 16 vCPUs (AMD EPYC).", "TASK bands of the doped cell in VASP (32 atoms): 318 s on 16 vCPUs (AMD EPYC).", "TASK bands of the undoped cell in VASP (32 atoms): 275 s on 16 vCPUs (Intel Xeon).", "TASK bands of the undoped cell with carriers in a uniform background in VASP (32 atoms): 312 s on 16 vCPUs (AMD EPYC).", "LAK bands of the doped cell in VASP (32 atoms): 287 s on 16 vCPUs (AMD EPYC).", "LAK bands of the undoped cell in VASP (32 atoms): 324 s on 16 vCPUs (AMD EPYC).", "LAK bands of the undoped cell with carriers in a uniform background in VASP (32 atoms): 431 s on 16 vCPUs (AMD EPYC).", "HSE06 bands of the doped cell in VASP (32 atoms): 579 s on 16 vCPUs (AMD EPYC).", "HSE06 bands of the undoped cell in VASP (32 atoms): 682 s on 16 vCPUs (Intel Xeon).", "HSE06 bands of the undoped cell with carriers in a uniform background in VASP (32 atoms): 651 s on 16 vCPUs (AMD EPYC)."]}